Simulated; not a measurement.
{"formula": "SrZnAsF", "space_group": "P4/nmm", "property": "point defect", "of": {"defect": "F vacancy"}, "method": {"name": "DD-RSH-CAM supercell at one k-point, with the atoms held where r²SCAN left them after a search in PBEsol, and corrected for its size", "program": "VASP 6.6.1, with our DFT code for the band gap and the permittivities, and pydefect 0.10.1 for the correction", "known_error": "Seven anion vacancies' levels were 0.2 eV from measured ones on average."}, "notes": ["Charges from +1 to −1 were calculated, in a supercell of 64 atoms whose images lie 11.6 Å apart. There, at one mean-value k-point, away from Γ, VASP relaxed five defect structures with PBEsol, and then, with r²SCAN, the best at each charge that the defect held. A relaxation stops, often at its first step in the second functional, once it is predicted to gain under 4 meV more in the first or 8 meV in the second, and that gain is counted. One that runs out of steps may have up to 50 meV left. The size correction (after Kumagai and Oba) uses a static permittivity of 13.1 to 17.0 by axis.", "In our tests on seven alkali halides, DD-RSH-CAM's gap was within 0.45 eV of the measured one in five, and 0.8 and 1.3 eV too wide in the two fluorides. So this gap may be too wide, and levels may lie nearer one edge or both than is given."], "caution": "Some of these results are doubtful; see the notes after them.", "structure": {"origin_choice": 2, "cell": {"a": 4.099, "c": 9.124}, "sites": [["Sr", "2c", 0.25, 0.25, 0.3468], ["Zn", "2a", 0.75, 0.25, 0], ["As", "2c", 0.25, 0.25, 0.8318], ["F", "2b", 0.75, 0.25, 0.5]], "relaxed_in": "r²SCAN", "starting_structure": "a calculated one from the Materials Project"}, "values": {"host_band_gap_eV": 1.96, "stable_charges": [1, 0], "transition_levels": [{"charges": "+1/0", "above_valence_band_eV": null, "below_conduction_band_eV": null}]}, "ground_state": {"method": "r²SCAN", "program": "our DFT code", "energy_above_hull_meV_per_atom": 0, "magnetic_order": "none"}, "notes_on_the_results": {"notes": ["VASP then ran DD-RSH-CAM on two of the defect's structures and on the perfect cell, with the atoms held. Those are the states that were stable in r²SCAN or might become so, and the hybrid hasn't tested any other charge. The valence-band top is the perfect cell's highest level, moved by r²SCAN's step from its k-point to the true top, and the gap of 2.0 eV is DD-RSH-CAM's by our DFT code. DD-RSH-CAM's share of exact exchange falls from 100% at short range to 15% at long range, which is the inverse of the crystal's electronic permittivity, and is half way between at 0.4 Å.", "A carrier that is widely spread in r²SCAN isn't shown to be localised in the hybrid. In so small a cell its exchange with itself and the size correction then make its level too deep, so that isn't settled.", "As the Fermi level rises through the gap, the defect's charge goes from +1 to 0. (+1/0) isn't settled, and came out 1.45 eV above the valence-band top and 0.50 eV below the conduction-band bottom. No negative state was found to be stable in the gap.", "Counting from the valence-band top, the study from r²SCAN's energies, in HSE06's gap of 1.5 eV, has (+1/0) at 1.45 eV. That puts (+1/0) 0.06 eV below HSE06's conduction-band bottom.", "At a charge of +1, its 4 nearest Sr (at first 2.48 Å away) move about 0.2 Å outwards, and its 4 nearest F (at first 2.90 Å away) move about 0.15 Å inwards. At a charge of 0, with one unpaired electron and 64% of the atoms' spin on four Sr, its 4 nearest Sr (at first 2.48 Å away) move about 0.05 Å outwards, and its 4 nearest F (at first 2.90 Å away) move by under 0.05 Å on average.", "The remaining notes are on the crystal's structure and ground state.", "At its size, the gap in r²SCAN is typically 20 to 40% too narrow, by our tests, and can be under half the real one."]}, "run_times": {"this_property": ["Our DFT code, r²SCAN DFPT permittivity and Born charges with their ground state (8 atoms, 144 k-points, 1,152-point k-mesh for the density and further k-points of its own for the field's response): 59 s on 16 vCPUs (AMD EPYC).", "Our DFT code, RPA@r²SCAN dielectric matrix at one q-point with its ground state (8 atoms, 4 k-points, 639 empty bands, 150 eV screening cutoff): 10 s on 16 vCPUs (AMD EPYC).", "Our DFT code, DD-RSH-CAM single point (8 atoms, 147 k-points): 42 s on 16 vCPUs (AMD EPYC).", "Our DFT code, r²SCAN single point (8 atoms, 64 k-points): 6 s on 4 vCPUs (AMD EPYC).", "Our DFT code, HSE06 single point (8 atoms, 147 k-points): 24 s on 16 vCPUs (AMD EPYC).", "Our DFT code, r²SCAN single point with band energies (8 atoms, 128 k-points, bands at 4 k-points): 12 s on 4 vCPUs (Intel Xeon).", "Our DFT code, r²SCAN DFPT Γ-point phonons, permittivity and Born charges with their ground state (8 atoms, 144 k-points, 1,152-point k-mesh for the density and further k-points of its own for the field's response): 74 s on 16 vCPUs (AMD EPYC).", "pydefect, finite-size charge corrections, 5 runs: 2 to 3 s each on 4 vCPUs, summing to 13 s.", "Its runs, timed or not, include those on the perfect crystal, and the semilocal search for the defect's structures."]}}